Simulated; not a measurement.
{"formula": "Sr3InN3", "space_group": "P6_3/m", "property": "dielectric response", "method": {"name": "r²SCAN perturbation theory, at 0 K", "program": "dft", "known_error": "In our tests against measurements, in r²SCAN, electronic permittivities of main-group and closed-shell compounds were typically 4% too high (65 crystals), and static ones under 20 were 4% off (85, mostly measured at room temperature)."}, "notes": ["In our tests on crystals that have gaps under 1.5 eV and no Pb or Bi, the electronic permittivity was up to 40% off.", "The indices and the reflectance, at normal incidence, hold well below the gap and above the vibrations, and the polarisability is by Clausius and Mossotti's relation. A single permittivity is a mean over directions, and the single index and the reflectance follow from the mean electronic permittivity. The principal indices are listed lowest first, and the birefringence is their spread.", "Tensors have x along a and y in the plane of a and b, and a Born tensor is that of the atom at its site's listed position, with a row for each direction of the field.", "The listed frequencies are harmonic, at Γ and transverse, with each degenerate set given once. Stability away from Γ wasn't calculated."], "caution": "Some of these results are doubtful; see the notes after them.", "structure": {"cell": {"a": 7.791, "c": 5.442}, "sites": [["Sr", "6h", 0.3489, 0.0692, 0.25], ["In", "2c", "1/3", "2/3", 0.25], ["N", "6h", 0.0769, 0.6949, 0.25]], "relaxed_in": "r²SCAN", "starting_structure": "a calculated one from the Alexandria database"}, "values": {"static_permittivity": 16.0, "electronic_permittivity": 6.7, "ionic_permittivity": 9.34, "refractive_index": 2.59, "principal_refractive_indices": [2.28, 2.73, 2.73], "birefringence": 0.45, "reflectance_below_the_gap": 0.196, "electronic_polarisability_Å3_per_formula_unit": 22.4, "static_permittivity_tensor": [[16.6, 0, 0], [0, 16.6, 0], [0, 0, 14.9]], "electronic_permittivity_tensor": [[7.45, 0, 0], [0, 7.45, 0], [0, 0, 5.2]], "born_charges_e": [{"site": "Sr", "mean": 2.25, "tensor": [[1.77, -0.6, 0], [-0.64, 2.68, 0], [0, 0, 2.31]]}, {"site": "In", "mean": 1.88, "tensor": [[2.77, 0.06, 0], [-0.06, 2.77, 0], [0, 0, 0.1]]}, {"site": "N", "mean": -2.88, "tensor": [[-3.29, -0.22, 0], [-0.14, -3.01, 0], [0, 0, -2.34]]}], "infrared_active_frequencies_cm-1": [111, 122, 192, 232, 289, 521], "permittivity_that_each_adds": [0.46, 0.47, 1.12, 2.77, 3.84, 0.67], "other_optical_frequencies_cm-1": [77, 87, 106, 111, 115, 125, 136, 154, 165, 170, 194, 234, 238, 260, 277, 306, 338, 502, 541, 544], "highest_polar_longitudinal_frequency_cm-1": 569}, "ground_state": {"method": "r²SCAN", "program": "dft", "energy_above_hull_meV_per_atom": 71, "magnetic_order": "none"}, "notes_on_the_results": {"notes": ["The k-mesh may be coarse for the vibrations. It wasn't refined further, since a small error in their forces would change the static permittivity by under 4%.", "The least direct gap is only 0.77 eV in r²SCAN, whose gaps are usually too narrow, so the electronic permittivity and the figures that grow with it may be too large. In our tests r²SCAN's ε∞ was 7% above measurement in GaAs, but 29% in Cu₂O, whose band edge has d states.", "Of the 9.34 that the ions add to the mean permittivity, 3.84 comes from the vibration at 289 cm⁻¹ (kinetic energy 90% N), 2.77 from that at 232 cm⁻¹ (90% N) and 1.12 from that at 192 cm⁻¹ (55% Sr and 39% In). The lowest vibration that adds 0.1 or more is at 111 cm⁻¹ (70% In and 30% Sr), and adds 0.46. The polar vibrations' mean frequency, weighted by what each adds and taken over inverse squares, is 216 cm⁻¹.", "The lowest optical vibration's kinetic energy is 69% Sr and 28% In, and the highest one's 100% N.", "The structure's symmetry forbids piezoelectricity.", "The remaining notes are on the crystal's structure and ground state.", "At its size, the gap in r²SCAN is typically 20 to 40% too narrow, by our tests, and can be under half the real one."]}, "run_times": {"this_property": ["r²SCAN DFPT Γ-point phonons, permittivity and Born charges with their ground state (14 atoms, 175 k-points, further k-points of its own for the field's response): 2.4 min on 16 vCPUs (Intel Xeon)."]}}